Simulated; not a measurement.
{"formula": "Na2Eu2Ti3O10", "space_group": "I4/mmm", "property": "relaxed structure and formation energy", "method": {"name": "r²SCAN", "program": "dft", "known_error": "On oxides and halides in our tests, it missed measured formation enthalpies by 0.07 eV per atom and volumes by 1% on average. Its competing phases and elements may have used any of our builds. Put on one zero, their energies agreed within 0.13 meV per atom in nine of ten, but about one magnetic run in fifty ended in another state."}, "notes": ["A learned potential took the relaxation's first steps, and DFT finished it. No distortion of lower symmetry was looked for, except any that an order of spins or orbitals brings, so the crystal may be unstable against one.", "The hull is built from a list of measured and predicted phases of these elements, in the same method. Most of those were relaxed by a learned potential and then loosely by DFT, which in a few left the potential's cell as it was.", "In our tests the cohesive energies of 22 transition metals missed by 0.4 eV per atom on average, and a compound carries its elements' errors in proportion.", "The states at the Fermi level are averaged over about 0.1 eV.", "A label such as Ti1 counts that element's sites, in the structure's order.", "Our list of phases has no other structure of this formula, so none was compared.", "r²SCAN can make the volume of a compound of divalent Eu 5% too small. It also binds trivalent Eu too weakly, by about 0.6 eV for each Eu atom beyond its usual error, in our test against measurement.", "r²SCAN can choose the wrong magnetic order in a metal."], "caution": "Some of these results are doubtful; see the notes after them.", "values": {"formation_energy_eV_per_atom": -3.054, "energy_above_hull_meV_per_atom": 59, "cohesive_energy_eV_per_atom": 5.94, "band_gap_eV": 0.0, "states_at_fermi_level_per_eV_per_atom": 0.36, "unenhanced_sommerfeld_coefficient_mJ_per_K2_per_mol_of_atoms": 0.85, "density_g_per_cm3": 5.26, "volume_Å3_per_atom": 12.13, "magnetic_order": "ferromagnetic", "kind_of_order_is_decided_in_this_method": false, "net_moment_μB_per_formula_unit": 12.0, "dimensions_of_bonding": 3, "is_polar": false, "nearest_neighbours_Å": {"Ti–O": 1.74, "Na–O": 2.27, "Eu–O": 2.49}, "neighbours": {"Na": "9 O (1 at 2.27, 4 at 2.70 and 4 at 2.96 Å)", "Eu": "12 O (4 at 2.49, 4 at 2.71 and 4 at 2.86 Å) [EuO₁₂ cuboctahedron]", "Ti1": "6 O at 1.91 Å [TiO₆ octahedron]", "Ti2": "6 O (1 at 1.74, 4 at 1.95 and 1 at 2.23 Å) [TiO₆ octahedron, uneven bonds, angles 78 to 102°]", "O1": "2 Ti at 1.91 Å (180° apart) and 4 Eu at 2.86 Å", "O2": "2 Ti at 1.91 and 2.23 Å (180° apart) and 4 Eu at 2.71 Å", "O3": "1 Ti at 1.74 Å and 5 Na (1 at 2.27 and 4 at 2.70 Å)", "O4": "2 Ti at 1.95 Å (156° apart), 2 Eu at 2.49 Å and 2 Na at 2.96 Å"}, "shortest_distances_of_other_pairs_Å": {"Na–Ti": 3.27, "Eu–Ti": 3.37, "Na–Na": 3.47, "Eu–Eu": 3.82, "Ti–Ti": 3.82, "Na–Eu": 3.85}, "lowest_mixture_of_other_formulas": [{"formula": "NaEuTi2O6", "space_group": "Pmc2_1", "share_of_atoms": 0.504, "formation_energy_eV_per_atom": -3.169, "structure_is_from": "our own calculations"}, {"formula": "Eu2TiO5", "space_group": "Pnma", "share_of_atoms": 0.269, "formation_energy_eV_per_atom": -3.311, "structure_is_from": "the Materials Project"}, {"formula": "Na8Ti5O14", "space_group": "P-1", "share_of_atoms": 0.227, "formation_energy_eV_per_atom": -2.755, "structure_is_from": "the Materials Project"}], "energy_above_that_mixture_meV_per_atom": 59}, "structure": {"cell": {"a": 3.82, "c": 28.251}, "sites": [["Na", "4e", 0, 0, 0.2885], ["Eu", "4e", 0, 0, 0.4248], ["Ti", "2a", 0, 0, 0], ["Ti", "4e", 0, 0, 0.1463], ["O", "4c", 0, 0.5, 0], ["O", "4e", 0, 0, 0.0674], ["O", "4e", 0, 0, 0.208], ["O", "8g", 0, 0.5, 0.1317]], "relaxed_in": "r²SCAN", "before_relaxation": {"source": "a calculated one from the Materials Project", "space_group": "I4/mmm", "cell": {"a": 3.862, "c": 28.609}, "sites": [["Na", "4e", 0, 0, 0.2887], ["Eu", "4e", 0, 0, 0.4245], ["Ti", "2a", 0, 0, 0], ["Ti", "4e", 0, 0, 0.1466], ["O", "4c", 0, 0.5, 0], ["O", "4e", 0, 0, 0.0676], ["O", "4e", 0, 0, 0.2082], ["O", "8g", 0, 0.5, 0.1326]]}}, "notes_on_the_results": {"notes": ["Through its 9 O, Na shares faces with 4 Na, 1 Eu and 4 Ti, edges with 4 Na, and corners with 4 Na, 4 Eu and 1 Ti. Through its 12 O, Eu shares faces with 1 Na, 5 Eu and 8 Ti, and corners with 4 Na and 8 Eu. Through its 6 O, Ti1 shares faces with 8 Eu, and corners with 6 Ti (Ti–O–Ti 180°). Through its 6 O, Ti2 shares faces with 4 Na and 4 Eu, and corners with 1 Na and 5 Ti (Ti–O–Ti 156 to 180°).", "The formation energy is relative to bcc Na, distorted bcc Eu (antiferromagnetic in r²SCAN), ω-Ti (lower in r²SCAN than its usual form) and O₂ molecules.", "The relaxed crystal is itself among the listed phases, one from the Materials Project, and the Materials Project or the COD lists a sample in its space group.", "Its Eu has a moment of about 6 μB, which marks it as trivalent, or nearly so. The real trivalent ion has no moment in its ground state, since its orbital moment, which is left out here, cancels its spin. r²SCAN also puts its one empty majority-spin 4f level at or just above the Fermi level, which closes any real gap or makes it far too narrow.", "The magnetic order is undecided, since the lowest states are too close to rank with confidence.", "It has no gap, as the valence and conduction bands overlap, by at least 0.28 eV. r²SCAN puts europium's filled 4f states too high, which often closes a gap, and then makes its magnetic order unreliable. In that functional the crystal's electrons nearly fill whole bands, so the real one may well be a semiconductor."]}, "run_times": {"relaxation_and_ground_state": ["r²SCAN single point, 12 runs (17 atoms, spin-polarised): from 15 s (49 k-points) to 27 s (144 k-points, light settings) on 4 vCPUs (AMD EPYC), summing to 4.0 min.", "r²SCAN single point, 11 runs (spin-polarised): from 12 s (34 atoms, 72 k-points, light settings) to 81 s (68 atoms, 72 k-points, light settings) on 16 vCPUs (AMD EPYC), summing to 5.1 min.", "r²SCAN relaxation (17 atoms, 200 k-points, spin-polarised, 6 steps): 19 s on 16 vCPUs (AMD EPYC).", "r²SCAN single point with band energies, 2 runs (17 atoms, 484 k-points, spin-polarised): 19 s (bands at 10 k-points) and 25 s (bands at 119 k-points) on 16 vCPUs (AMD EPYC).", "Together these used 1.9 vCPU-hours."]}}